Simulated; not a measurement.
{"formula": "Y7Cu3Te12", "space_group": "P1", "property": "orbital make-up of the electronic states", "method": {"name": "r²SCAN+rVV10, with Löwdin's projections of the states", "program": "our DFT code", "known_error": "In our tests on 61 crystals, our DFT code and VASP agreed within 0.05 eV on a centre and 1 point on a share nine times in ten, but another choice of orbitals often changes a share by 10 to 60% of itself, and typically moves a centre by 0.1 eV, or by 0.3 for an early metal's d and 0.7 for a metal's p."}, "notes": ["Our DFT code projects the states on free atoms' orbitals, made orthogonal by Löwdin's method, and our own script averages over energy, so counts and shares are approximate.", "A shell's centre is the mean energy of the middle 80% of its filled states, over all its element's atoms, and its marks are the means around their 10% and 90% points. Its count includes its share of the bonds, so a formally empty shell has one too.", "Energies are from the valence-band top, and states are counted down to −12 eV, or −17 for Y 4d, Te 5s and Te 5p. A shell may have gaps between its marks, so its centre is a mean and needn't be a level. Weight in a distant band can pull a mark far out, and the centre too.", "The shares of the highest filled and the lowest empty state are means over any states that are degenerate with them. Those within 0.3 eV can differ, since a flatter band nearby can outweigh that state.", "The rest of the states lies in shells that aren't named, such as most elements' outer s, or in no orbital, as between the atoms. Most metals' empty p shells aren't projected on, so their neighbours' counts and shares take in part of that weight.", "The d shell of Y is wide enough to take in part of the neighbours' states, so its weight in the filled states can be too high.", "These states are calculated without spin–orbit coupling, which would split Te 5p.", "The remaining notes are on the crystal's structure and ground state.", "r²SCAN+rVV10 puts Cu's and Ag's filled d levels too high, so such a compound's gap is typically 0.6 to 1.1 eV too narrow, and can close.", "With spin–orbit coupling a gap in r²SCAN+rVV10 is usually too narrow, so it needn't be nearer the real one than the gap without."], "caution": "The crystal's structure or ground state is in some doubt; see the notes after the results.", "values": {"filled_shells": {"Y 4d": {"electrons_per_atom": 1.9, "centre_eV": null, "lower_mark_eV": null, "upper_mark_eV": -1.2}, "Cu 3d": {"electrons_per_atom": 9.8, "centre_eV": -2.5, "lower_mark_eV": -3.7, "upper_mark_eV": -1.3}, "Te 5s": {"electrons_per_atom": 1.7, "centre_eV": -11.02, "lower_mark_eV": -11.7, "upper_mark_eV": -9.3}, "Te 5p": {"electrons_per_atom": 4.6, "centre_eV": -2.57, "lower_mark_eV": -4.3, "upper_mark_eV": -1.0}}, "shares_within_0.3_eV_of_the_valence_band_top_percent": {"Te 5p": 76, "Cu 3d": 15, "Y 4d": 7, "Te 5s": 1, "the rest": 2}, "shares_within_0.3_eV_of_the_conduction_band_bottom_percent": {"Y 4d": 79, "Te 5p": 10, "Cu 3d": 3, "Te 5s": 1, "the rest": 7}, "shares_of_the_highest_filled_state_percent": {"Te 5p": 84, "Cu 3d": 12, "Y 4d": 2, "Te 5s": 1, "the rest": 2}, "shares_of_the_lowest_empty_state_percent": {"Y 4d": 86, "Te 5p": 6, "Cu 3d": 2, "the rest": 6}}, "structure": {"cell": {"a": 7.477, "b": 7.476, "c": 14.15, "alpha": 84.99, "beta": 79.92, "gamma": 59.98}, "sites": [["Y", "1a", 0, 0, 0], ["Y", "1a", 0.0856, 0.6687, 0.7438], ["Y", "1a", 0.1711, 0.3396, 0.4915], ["Y", "1a", 0.3275, 0.3332, 0.9998], ["Y", "1a", 0.498, 0.6656, 0.4915], ["Y", "1a", 0.6685, 0.6724, 0.9999], ["Y", "1a", 0.8414, 0.9957, 0.491], ["Cu", "1a", 0.5564, 0.3355, 0.3256], ["Cu", "1a", 0.6069, -0.0002, 0.175], ["Cu", "1a", 0.9429, 0.3344, 0.1748], ["Te", "1a", 0.0385, 0.3351, 0.8715], ["Te", "1a", 0.1268, 0.0032, 0.6211], ["Te", "1a", 0.2093, 0.671, 0.3616], ["Te", "1a", 0.2885, -0.0044, 0.1314], ["Te", "1a", 0.3765, 0.6658, 0.8727], ["Te", "1a", 0.4631, 0.3307, 0.6218], ["Te", "1a", 0.545, 0.9966, 0.3644], ["Te", "1a", 0.6162, 0.3409, 0.1301], ["Te", "1a", 0.7082, 0.0043, 0.8715], ["Te", "1a", 0.7909, 0.6677, 0.6212], ["Te", "1a", 0.8829, 0.3336, 0.3643], ["Te", "1a", 0.9607, 0.6682, 0.1326]], "relaxed_in": "r²SCAN+rVV10", "starting_structure": "a calculated one from the Materials Project"}, "ground_state": {"method": "r²SCAN+rVV10", "program": "our DFT code", "energy_above_hull_meV_per_atom": 15, "magnetic_order": "none"}, "notes_on_the_results": {"notes": ["Part of Y 4d lies far down, among the s bands, which pull its lower mark down to −9.1 eV, and can pull its centre too, which comes out at −2.97 eV, so neither is given as a value.", "The remaining notes are on the crystal's structure and ground state.", "An estimate puts this formula's other structure higher. It rests on a stored DFT result in VASP's r²SCAN+rVV10, shifted by a fit to the scale of our DFT code's r²SCAN+rVV10. Only the shift depends on a structure that a learned potential relaxed.", "The ground state's band edges weren't searched for again with spin–orbit coupling, so its gap with that may be too wide."]}, "run_times": {"this_property": ["Our DFT code, r²SCAN+rVV10 single point with density of states (22 atoms, 75 k-points, 324-point k-mesh for the density of states): 4.1 min on 16 vCPUs (AMD EPYC)."]}}